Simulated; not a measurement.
{"formula": "CeOs2Si2", "space_group": "I4/mmm", "property": "Bader charges", "method": {"name": "r²SCAN, with Bader's analysis of the density", "program": "our DFT code", "known_error": "In our tests on over 100 crystals, our DFT code's and VASP's mean charges of an element differed by 0.01 e in the median, and by about 0.3 e at most, in perchlorates, where our DFT code's match a calculation with all the electrons."}, "notes": ["A Bader charge is not an oxidation state: in a salt it's usually smaller, and in an alloy it also counts how the atoms share the space.", "Our own script averages the atoms' charges, and gives any maximum of the density on a bond between two like atoms of a non-metal or metalloid to those atoms.", "Electrons between the atoms, as in an electride, count as an atom's unless the density has a maximum there.", "The values leave out spin–orbit coupling.", "The remaining notes are on the crystal's structure and ground state.", "r²SCAN leaves the 4f electron of trivalent Ce at the Fermi level, which can make an insulator a metal. A partly filled 4f shell has several states in r²SCAN, and a calculation can end in one that is up to 0.1 eV per atom above the lowest.", "r²SCAN can give a metal moments that are too large, or that the real one lacks, and can choose the wrong order."], "values": {"mean_charges_e": {"Ce": 1.6, "Os": -1.43, "Si": 0.63}, "mean_basin_volumes_Å3": {"Ce": 18.8, "Os": 21.2, "Si": 12.4}}, "structure": {"cell": {"a": 4.204, "c": 9.755}, "sites": [["Ce", "2a", 0, 0, 0], ["Os", "4d", 0, 0.5, 0.25], ["Si", "4e", 0, 0, 0.367]], "relaxed_in": "r²SCAN", "starting_structure": "a calculated one from the Materials Project"}, "ground_state": {"method": "r²SCAN", "program": "our DFT code", "energy_above_hull_meV_per_atom": 0, "magnetic_order": "ferromagnetic"}, "run_times": {"this_property": ["Our DFT code, r²SCAN single point with Bader charges (5 atoms, 1,152 k-points, spin-polarised): 1.9 min on 4 vCPUs (AMD EPYC)."]}}